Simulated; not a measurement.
{"formula": "Sc2IBr3", "space_group": "C2/m", "property": "effective masses", "method": {"name": "r²SCAN+rVV10 without spin–orbit coupling or phonons, as the bare bands' conductivity masses, averaged over each edge's carriers at 300 K", "program": "The DFT code and BoltzTraP2 26.3.1"}, "notes": ["The layers lie in the bc plane.", "A carrier's mass is the harmonic mean over directions.", "The distance to the next band is the least at one k-point, among the states within 0.1 eV of the edge.", "The moments are held in their order, which a real crystal may have lost at 300 K. Another order, even of nearly the same energy, can halve or double a heavy mass.", "Values are capped at 50 mₑ. A heavier mass is only rough, and the interpolation's noise can make it far too light.", "The remaining notes are on the crystal's structure and ground state.", "Without a U, the gap in r²SCAN+rVV10 of a compound with moments on an open d shell can be several times too narrow.", "r²SCAN+rVV10 can choose the wrong magnetic order, or give one to a crystal that really has none."], "caution": "Some of these results are doubtful; see the notes after them.", "structure": {"cell": {"a": 15.211, "b": 3.806, "c": 13.133, "beta": 115.67}, "sites": [["Sc", "4i", 0.2455, 0, 0.1019], ["Sc", "4i", 0.2503, 0, 0.6024], ["I", "4i", 0.1201, 0, 0.2295], ["Br", "4i", 0.1473, 0, 0.741], ["Br", "4i", 0.3851, 0, 0.5168], ["Br", "4i", 0.3855, 0, 0.0276]], "relaxed_in": "r²SCAN+rVV10", "starting_structure": "a calculated one from the Alexandria database"}, "values": {"electron_mass_mₑ": 3.1, "electron_masses_by_direction_mₑ": {"along b": 1.0, "at 19° from the normal to the ab plane": "over 50", "at 19° from a": "over 50"}, "electron_mass_within_layers_mₑ": 2.0, "electron_density_of_states_mass_mₑ": 6.7, "effective_density_of_conduction_states_at_300_K_per_cm3": 4.4e+20, "distance_to_the_next_conduction_band_of_its_spin_eV": 0.06, "hole_mass_mₑ": 3.8, "hole_masses_by_direction_mₑ": {"along b": 1.9, "at 3° from [101]": 4.1, "at 12° from [10−1]": "over 50"}, "hole_mass_within_layers_mₑ": 3.4, "hole_density_of_states_mass_mₑ": 3.4, "effective_density_of_valence_states_at_300_K_per_cm3": 1.6e+20, "distance_to_the_next_valence_band_of_its_spin_eV": 0.09}, "ground_state": {"method": "r²SCAN+rVV10", "program": "dft", "energy_above_hull_meV_per_atom": 23, "magnetic_order": "antiferromagnetic"}, "notes_on_the_results": {"notes": ["Electrons: 1.03 mₑ along b, 250 at 19° from the normal to the ab plane and 650 at 19° from a, with a harmonic mean of 3.06. Within the layers the mass runs from 1.03 mₑ along b to 360 along c, with a harmonic mean of 2.05, or 2.01 with the heavier counted as 50. Their density-of-states mass, with all bands and valleys, is 6.75 mₑ. At the edge's own wavevector, the next band of its spin lies 0.07 eV higher. Among the states within 0.1 eV of the edge, that vertical distance falls to about 0.06 eV.", "Holes: 1.85 mₑ along b, 4.09 at 3° from [101] and 66 at 12° from [10−1], with a harmonic mean of 3.75. Within the layers the mass runs from 1.85 mₑ along b to 20.3 along c, with a harmonic mean of 3.40. Their density-of-states mass, with all bands and valleys, is 3.38 mₑ. At the edge's own wavevector, the next band of its spin lies 0.26 eV lower. Among the states within 0.1 eV of the edge, that vertical distance falls to about 0.09 eV.", "HSE06 puts a band edge in another valley, so the masses may differ from these.", "The gap of these bands, 0.20 eV, is well under HSE06's, 0.64, so their edges may be other states than the real ones, or have other shapes.", "The magnetic cell is twice as large as the crystal's primitive cell. That folds the bands, so the next band can be the same one, brought from another wavevector.", "The remaining notes are on the crystal's structure and ground state.", "Started from a learned potential's guess instead, DFT relaxes the crystal into another form, with space group C2/m and 28.64 Å³ per atom, which is 13 meV per atom lower, and which the energy above the hull doesn't count."], "on_the_method": {"known_error": "We have no test on magnets or on bands as narrow as its electrons' and holes', whose masses depend strongly on the functional, and whose real carriers often hop as small polarons."}}, "run_times": {"this_property": ["r²SCAN+rVV10 single point with band energies, 6 runs (24 atoms, 160 k-points, spin-polarised): from 88 s (bands at 28 k-points) to 5.5 min (bands at 261 k-points) on 16 vCPUs (Intel Xeon), summing to 21 min.", "BoltzTraP2, band interpolation and Boltzmann transport (24 atoms, 18 bands, 403 irreducible k-points): 4 s on 4 vCPUs (Intel Xeon).", "Together these used 5.6 vCPU-hours."]}}